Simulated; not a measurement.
{"formula": "MnNb2O6", "space_group": "Pbcn", "property": "phonon spectrum", "method": {"name": "harmonic phonons by finite displacements in r²SCAN+U", "program": "The DFT code for the forces and phonopy 4.13 for the interpolation, with our own scripts for the force constants and sums", "known_error": "In our tests of r²SCAN on magnetic insulators, mostly with a U, the highest optical frequency at Γ, without any longitudinal shift, was typically 1% from the measured one and at worst 35% (17 crystals), and the entropy, which lacks the spins' part, up to 22% too low (4)."}, "notes": ["The force constants are from frozen waves at 8 distinct wavevectors, on a superlattice that is at least 10 Å across.", "Its magnetic state has less symmetry than its space group, as has any distortion that comes with it, which can split modes, and where it makes two kinds of one named point, the softer is listed.", "The LO–TO splitting is from Born charges and ε∞ found by perturbation theory with PBEsol+U, on the crystal as relaxed in PBEsol+U, with a U of 3.9 eV on Mn, so the longitudinal modes and the highest frequency are less sure than the rest.", "The sums over the modes are given whether or not the crystal survives to each temperature, and leave out anharmonicity, thermal expansion and the spins' part.", "An instability between the calculated wavevectors could be missed, as could a weak one to a uniform strain.", "The Debye temperature is that of a Debye spectrum with the same mean frequency, and can lie far from the usual one, which rests on the sound waves.", "The dispersion's lines are in the reciprocal axes of the conventional cell, and run from Γ up to the wave that doubles the primitive cell. A point with * is interpolated, which is least sure for the lowest branches, and can make a real mode imaginary. At ζ = 0 the longitudinal modes have their shift for that direction. The moments make some equivalent directions unlike. Each line is only one of those, and its indices don't say which. Only the lowest and the highest modes are listed, and … stands for the rest.", "Wavevectors q are in the reciprocal axes of the conventional cell.", "The remaining notes are on the crystal's structure and ground state.", "In our tests on oxides of divalent Mn or Ni, the gap in r²SCAN with a U was mostly too narrow, by up to 1.8 eV.", "r²SCAN+U can choose the wrong magnetic order, or give one to a crystal that really has none."], "structure": {"cell": {"a": 14.459, "b": 5.786, "c": 5.08}, "sites": [["Mn", "4c", 0, 0.1776, 0.25], ["Nb", "8d", 0.1621, 0.3181, 0.7584], ["O", "8d", 0.0817, 0.117, 0.9047], ["O", "8d", 0.0987, 0.4005, 0.4397], ["O", "8d", 0.2444, 0.3723, 0.0866]], "relaxed_in": "r²SCAN+U (U = 1.7 eV on Mn)", "starting_structure": "a measured one from the Crystallography Open Database"}, "values": {"has_imaginary_modes": false, "highest_frequency_cm-1": 864, "optical_frequencies_at_gamma_cm-1": [67, 73, 84, 106, 121, 127, 128, 131, 135, 138, 153, 158, 166, 168, 173, 175, 176, 177, 177, 180, 191, 196, 196, 197, 204, 206, 207, 216, 216, 223, 231, 233, 235, 236, 241, 244, 248, 253, 262, 263, 264, 267, 268, 271, 278, 280, 281, 289, 292, 293, 296, 300, 313, 314, 325, 329, 330, 341, 344, 363, 372, 380, 383, 391, 393, 398, 401, 426, 429, 433, 438, 441, 442, 449, 454, 477, 478, 484, 484, 488, 516, 517, 520, 563, 566, 566, 594, 606, 615, 619, 637, 665, 673, 682, 697, 706, 793, 804, 809, 818, 821, 825, 841, 859, 863], "frequencies_at_zone_boundary_cm-1": {"q = (1/2, 0, 0)": [38, 38, 44, 44, 73, 73, 107, 107, 121, 121, 138, 138, 144, 144, 163, 163, 171, 171, 176, 176, 181, 181, 193, 193, 196, 196, 203, 203, 207, 207, 220, 220, 233, 233, 237, 237, 239, 239, 252, 252, 252, 252, 264, 264, 269, 269, 277, 277, 278, 278, 293, 293, 294, 294, 304, 304, 327, 327, 328, 328, 342, 342, 373, 373, 381, 381, 393, 393, 399, 399, 431, 431, 433, 433, 440, 440, 455, 455, 480, 480, 487, 487, 503, 503, 519, 519, 564, 564, 601, 601, 602, 602, 632, 632, 668, 668, 702, 702, 797, 797, 815, 815, 820, 820, 844, 844, 861, 861], "q = (0, 1/2, 0)": [81, 81, 88, 88, 97, 97, 116, 116, 124, 124, 132, 132, 148, 148, 155, 155, 161, 161, 182, 182, 188, 188, 200, 200, 201, 201, 210, 210, 218, 218, 222, 222, 227, 227, 235, 235, 241, 241, 246, 246, 256, 256, 258, 258, 258, 258, 273, 273, 292, 292, 299, 299, 305, 305, 317, 317, 335, 335, 336, 336, 351, 351, 363, 363, 393, 393, 393, 393, 400, 400, 410, 410, 430, 430, 434, 434, 448, 448, 478, 478, 507, 507, 526, 526, 529, 529, 542, 542, 603, 603, 630, 630, 634, 634, 640, 640, 704, 704, 746, 746, 794, 794, 837, 837, 846, 846, 855, 855], "q = (1/2, 1/2, 0)": [82, 82, 89, 89, 96, 96, 116, 116, 122, 122, 135, 135, 144, 144, 158, 158, 162, 162, 179, 179, 190, 190, 196, 196, 208, 208, 210, 210, 214, 214, 221, 221, 230, 230, 234, 234, 243, 243, 247, 247, 251, 251, 258, 258, 263, 263, 270, 270, 287, 287, 302, 302, 307, 307, 323, 323, 324, 324, 342, 342, 347, 347, 366, 366, 389, 389, 394, 394, 401, 401, 410, 410, 433, 433, 434, 434, 450, 450, 476, 476, 505, 505, 526, 526, 530, 530, 542, 542, 604, 604, 626, 626, 639, 639, 639, 639, 702, 702, 748, 748, 794, 794, 837, 837, 845, 845, 855, 855], "q = (0, 0, 1/2)": [98, 98, 102, 102, 102, 102, 105, 106, 123, 124, 128, 128, 133, 134, 147, 148, 152, 152, 182, 182, 184, 186, 198, 198, 207, 208, 212, 212, 216, 216, 221, 221, 226, 227, 238, 239, 243, 243, 244, 244, 256, 257, 259, 259, 264, 264, 283, 283, 286, 286, 296, 296, 317, 318, 322, 322, 334, 334, 338, 338, 340, 340, 359, 359, 360, 360, 368, 368, 411, 411, 419, 419, 420, 420, 427, 427, 462, 462, 472, 472, 492, 492, 496, 496, 538, 538, 552, 553, 590, 590, 605, 605, 664, 665, 686, 687, 724, 724, 746, 746, 811, 812, 827, 828, 835, 837, 848, 850], "q = (1/2, 0, 1/2)": [98, 98, 98, 98, 106, 106, 106, 106, 122, 122, 123, 123, 139, 139, 140, 140, 168, 168, 169, 169, 194, 194, 195, 195, 206, 206, 206, 206, 221, 221, 221, 221, 232, 232, 233, 233, 243, 243, 244, 244, 257, 257, 258, 258, 273, 273, 273, 273, 292, 292, 292, 292, 319, 319, 320, 320, 335, 335, 335, 335, 349, 349, 349, 349, 366, 366, 366, 366, 413, 413, 413, 413, 425, 425, 425, 425, 467, 467, 467, 467, 494, 494, 494, 494, 544, 544, 544, 544, 599, 599, 599, 599, 673, 673, 674, 674, 737, 737, 738, 738, 817, 817, 817, 817, 844, 844, 846, 846], "q = (1/2, 1/2, 1/2)": [116, 116, 117, 117, 124, 124, 124, 124, 130, 130, 131, 131, 140, 140, 140, 140, 159, 159, 160, 160, 175, 175, 175, 175, 214, 214, 214, 214, 219, 219, 220, 220, 237, 237, 237, 237, 251, 251, 252, 252, 261, 261, 261, 261, 276, 276, 276, 276, 294, 294, 294, 294, 325, 325, 325, 325, 340, 340, 341, 341, 357, 357, 357, 357, 371, 371, 371, 371, 416, 416, 416, 416, 424, 424, 424, 424, 465, 465, 465, 465, 470, 470, 470, 470, 559, 559, 559, 559, 579, 579, 579, 579, 688, 688, 689, 689, 719, 719, 719, 719, 813, 813, 813, 813, 844, 844, 846, 846], "q = (0, 1/2, 1/2)": [117, 117, 118, 118, 122, 122, 123, 123, 134, 134, 134, 134, 138, 138, 138, 138, 155, 155, 156, 156, 178, 178, 179, 179, 211, 211, 212, 212, 222, 222, 222, 222, 236, 236, 236, 236, 251, 251, 251, 251, 261, 261, 261, 261, 280, 280, 280, 280, 290, 290, 290, 290, 328, 328, 328, 328, 338, 338, 338, 338, 356, 356, 357, 357, 371, 371, 372, 372, 417, 417, 417, 417, 423, 423, 423, 423, 464, 464, 464, 464, 471, 471, 471, 471, 559, 559, 559, 559, 579, 579, 579, 579, 689, 689, 690, 690, 719, 719, 719, 719, 813, 813, 813, 813, 844, 844, 846, 846]}, "dispersion_cm-1": {"(ζ, 0, 0)": {"ζ = 0": [0, 0, 0, 67, 73, 84, 106, 121, 127, 128, 131, 135, 138, 153, 158, 166, 168, "…", 821, 841, 841, 859, 863], "ζ = 1/4*": [19, 23, 37, 56, 63, 94, 104, 113, 119, 126, 136, 136, 139, 150, 159, "…", 821, 842, 843, 860, 862], "ζ = 1/2": [38, 38, 44, 44, 73, 73, 107, 107, 121, 121, 138, 138, 144, 144, 163, 163, 171, 171, 176, 176, 181, 181, 193, 193, 196, 196, 203, 203, 207, 207, "…", 797, 797, 815, 815, 820, 820, 844, 844, 861, 861]}, "(0, ζ, 0)": {"ζ = 0": [0, 0, 0, 67, 73, 84, 106, 121, 128, 129, 131, 135, 138, 153, 158, 166, 168, "…", 825, 841, 846, 859, 863], "ζ = 1/4*": [45, 51, 73, 75, 80, 86, 110, 122, 123, 129, 131, 140, 143, 147, 156, "…", 840, 842, 842, 857, 858], "ζ = 1/2": [81, 81, 88, 88, 97, 97, 116, 116, 124, 124, 132, 132, 148, 148, 155, 155, 161, 161, 182, 182, 188, 188, 200, 200, 201, 201, 210, 210, 218, 218, "…", 746, 746, 794, 794, 837, 837, 846, 846, 855, 855]}, "(0, 0, ζ)": {"ζ = 0": [0, 0, 0, 67, 73, 84, 106, 121, 127, 128, 131, 135, 138, 154, 158, 166, 168, "…", 821, 825, 859, 862, 863], "ζ = 1/4*": [60, 62, 77, 80, 95, 103, 104, 126, 132, 136, 137, 141, 143, 148, 149, "…", 825, 831, 844, 853, 862], "ζ = 1/2": [98, 98, 102, 102, 102, 102, 105, 106, 123, 124, 127, 128, 133, 134, 147, 148, 152, "…", 828, 835, 837, 848, 850]}}, "density_of_states": {"bin_width_cm-1": 50, "percent_of_modes": [0, 3, 10, 9, 14, 12, 9, 7, 8, 6, 2, 4, 3, 3, 3, 1, 6, 1]}, "mean_frequency_cm-1": 368, "mean_frequency_by_element_cm-1": {"Mn": 186, "Nb": 251, "O": 438}, "debye_temperature_of_the_mean_frequency_K": 706, "widest_gap_cm-1": 0, "zero_point_energy_meV_per_atom": 68.5, "vibrational_free_energy_meV_per_atom": {"50 K": 68, "100 K": 67, "200 K": 59, "298 K": 43, "600 K": -40, "1000 K": -205}, "vibrational_entropy_J_per_K_mol_atoms": {"50 K": 0.9, "100 K": 4.0, "200 K": 11.8, "298 K": 18.6, "600 K": 33.4, "1000 K": 45.5}, "isochoric_heat_capacity_J_per_K_mol_atoms": {"50 K": 2.2, "100 K": 7.5, "200 K": 15.0, "298 K": 18.9, "600 K": 23.0, "1000 K": 24.2}, "isochoric_specific_heat_at_298_K_J_per_g_K": 0.505, "mean_on_site_force_constant_N_per_m": {"Mn": 130, "Nb": 515, "O": 219}, "rms_displacement_along_one_axis_at_298_K_Å": {"Mn": 0.079, "Nb": 0.063, "O": 0.08}, "rms_displacement_along_one_axis_at_0_K_Å": {"Mn": 0.044, "Nb": 0.033, "O": 0.056}, "rms_displacement_by_axis_at_298_K_Å": {"Mn": {"a": 0.078, "b": 0.084, "c": 0.076}, "Nb": {"a": 0.064, "b": 0.064, "c": 0.06}, "O": {"a": 0.082, "b": 0.082, "c": 0.078}}}, "ground_state": {"method": "r²SCAN+U", "program": "dft", "energy_above_hull_meV_per_atom": 0, "magnetic_order": "antiferromagnetic"}, "notes_on_the_results": {"notes": ["The optical frequencies at Γ are without the shift of the longitudinal modes, which takes none above the highest.", "The zone's boundary is listed only where a wave doubles the cell. The softest mode there has 57% of its kinetic energy on Nb, 28% on O and 15% on Mn, and moves the atoms mostly along b.", "The spectrum has no gap wider than 6 cm⁻¹.", "The forces are those of its calculated antiferromagnetic order at 0 K."]}, "run_times": {"this_property": ["r²SCAN+U single point, 244 runs (spin-polarised): from 64 s (72 atoms, 32 k-points) to 6.9 min (144 atoms, 16 k-points) on 16 vCPUs, summing to 10 h.", "PBEsol+U single point, 2 runs (72 atoms, spin-polarised): 36 s (48 k-points) and 57 s (12 k-points) on 16 vCPUs (AMD EPYC).", "PBEsol+U relaxation (72 atoms, 12 k-points, spin-polarised, 6 steps): 39 s on 16 vCPUs (AMD EPYC).", "PBEsol+U single point with band energies, 3 runs (72 atoms, 48 k-points, spin-polarised): from 55 s (bands at 20 k-points) to 85 s (bands at 50 k-points) on 16 vCPUs (AMD EPYC), summing to 3.6 min.", "PBEsol+U DFPT permittivity and Born charges with their ground state (72 atoms, 20 k-points, 24-point k-mesh for the field's response in a reduced basis, spin-polarised): 22 min on 32 vCPUs (AMD EPYC).", "phonopy, phonon spectrum and thermal properties from given force constants (36 atoms): 10 s on 4 vCPUs (AMD EPYC).", "phonopy, phonon density of states from given force constants (36 atoms): 4 s on 4 vCPUs (AMD EPYC).", "phonopy, phonon dispersion from given force constants (36 atoms): 2 s on 4 vCPUs (AMD EPYC).", "Together these used 178 vCPU-hours."]}}